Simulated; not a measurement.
{"formula": "KCuZrSe3", "space_group": "Cmcm", "property": "point defect", "of": {"defect": "Sm on Cu's site"}, "method": {"name": "HSE06 supercell at one k-point, with the atoms held where r²SCAN left them after a search in PBEsol, and corrected for its size, with the 4f electrons of Sm held in the core, as many as Sm³⁺ has", "program": "VASP 6.6.1, with our DFT code for the band gap and the permittivities, our DFT code for the step to the valence-band top, and pydefect 0.10.1 for the correction", "known_error": "This sort of defect wasn't checked systematically, but donors' levels deeper than 0.1 eV were 0.3 eV from measured ones on average, and anion vacancies' 0.5 eV; any level at which the 4f shell of Sm gains or loses an electron is missing, and so is any charge that needs one. Any check of this hybrid's levels against measurement, here or in the notes, used r²SCAN's step from the supercell's highest filled level to the valence-band top. None was repeated with the hybrid's own step, which is used here. That step is calculated in our DFT code, and is taken to be the same in VASP."}, "notes": ["The 4f electrons of Sm are held in the core, so any band edge, level or trapping that they would bring is left out.", "Only the nearest neighbours are listed, so longer bonds may be left out.", "A shallow level's depth isn't the hybrid's own, since the model takes its mass and permittivity from the study in r²SCAN.", "The remaining notes are on the crystal's structure and ground state.", "r²SCAN puts Cu's and Ag's filled d levels too high, so such a compound's gap is typically 0.6 to 1.1 eV too narrow, and can close."], "caution": "Some of these results are doubtful; see the notes after them.", "values": {"host_band_gap_eV": 1.01, "stable_charges": [2, 1, 0], "further_charges_may_be_stable": true, "transition_levels": [{"charges": "+2/+1", "above_valence_band_eV": 1.0, "below_conduction_band_eV": 0.02, "kind": "shallow donor"}, {"charges": "+1/0", "above_valence_band_eV": null, "below_conduction_band_eV": null}]}, "structure": {"cell": {"a": 3.898, "b": 14.682, "c": 10.206}, "sites": [["K", "4c", 0, 0.2519, 0.25], ["Cu", "4c", 0, 0.5328, 0.25], ["Zr", "4a", 0, 0, 0], ["Se", "4c", 0, 0.9328, 0.25], ["Se", "8f", 0, 0.3765, 0.5541]], "relaxed_in": "r²SCAN", "starting_structure": "a calculated one from the Materials Project"}, "ground_state": {"method": "r²SCAN", "program": "our DFT code", "energy_above_hull_meV_per_atom": 0, "magnetic_order": "none"}, "notes_on_the_results": {"notes": ["Charges from +2 to 0 were calculated, in a supercell of 60 atoms whose images lie 10.2 Å apart. There, at one mean-value k-point, away from Γ, VASP relaxed ten defect structures with PBEsol, and then, with r²SCAN, the best at each charge that the defect held. A relaxation stops, often at its first step in the second functional, once it is predicted to gain under 4 meV more in the first or 8 meV in the second, and that gain is counted. One that runs out of steps may have up to 50 meV left. The size correction (after Kumagai and Oba) uses a static permittivity of 8 to 137 by axis, from our DFT code's perturbation theory with r²SCAN. That functional gives this crystal a direct gap of only 0.51 eV, so the permittivity is a rough one, from a coarse k-mesh that avoids the points of high symmetry.", "VASP then ran HSE06 on two of the defect's structures and on the perfect cell, with the atoms held. Those are the states that were stable in r²SCAN or might become so, and the hybrid hasn't tested any other charge. The valence-band top is the perfect cell's highest level, moved by HSE06's own step from its k-point to the true top, and the gap of 1.0 eV is HSE06's by our DFT code. The step from the perfect cell's highest filled level to the valence-band top is 0.18 eV, by two HSE06 runs in our DFT code on r²SCAN's structures: the perfect supercell at its one k-point, and the crystal's own cell on a k-mesh. Having only one k-point shifts that level, usually downwards through the exact exchange, and counting the step from it cancels that error.", "As the Fermi level rises through the gap, the defect's charge goes from +2 to +1, then 0. (+2/+1) is shallow: no deeper state of its electron was found, and a hydrogen-like model with a calculated band mass of 0.58 free-electron masses binds it by roughly 0.018 eV. (+1/0) isn't settled: at a charge of 0, its electron might trap itself in so polar a crystal, and no distortion that would trap it was calculated. It isn't known whether the defect can turn negative.", "Counting from the valence-band top, the study from r²SCAN's energies, in the same gap, has (+2/+1) at 0.78 eV; (+1/0) not settled. That study's energy at a charge of +1 isn't plain r²SCAN's, whose self-interaction tends to spread a carrier. The trapped electron's energy is taken from its orbital, as calculated in the same structure without that carrier. Not all of that study's levels are settled.", "At a charge of +2, it has 4 Se at 2.65 to 2.70 Å, where Cu had 4 Se at 2.40 to 2.44 Å, and lies 0.3 Å off the site.", "In HSE06 some of the charge is in a band at a charge of +1, so that state is left out.", "These further numbers aren't settled. A state at a charge of +1 isn't counted, since some of the charge is in a band. If it is counted, then by HSE06's own states, at +2 and +1, (+2/+1) lies 0.10 eV below the conduction-band bottom. The energy of so spread an electron depends on the cell. At its one k-point, the perfect crystal's lowest empty level lies 0.08 eV above the conduction-band bottom, and the electron gains up to 0.09 eV by exchange with itself."]}, "run_times": {"this_property": ["Our DFT code, r²SCAN single point (12 atoms, 48 k-points): 15 s on 4 vCPUs (Intel Xeon Platinum 8488C).", "Our DFT code, HSE06 single point with band energies (12 atoms, 81 k-points, bands at 3 k-points): 5.0 min on 16 vCPUs (Intel Xeon).", "Our DFT code, r²SCAN single point with band energies (12 atoms, 81 k-points, bands at 4 k-points): 9 s on 4 vCPUs (AMD EPYC).", "Our DFT code, r²SCAN DFPT permittivity and Born charges with their ground state (12 atoms, 48 k-points): 2.6 min on 16 vCPUs (AMD EPYC).", "Our DFT code, r²SCAN DFPT Γ-point phonons with their ground state (12 atoms, 48 k-points): 41 min on 16 vCPUs (Intel Xeon).", "pydefect, finite-size charge corrections, 11 runs: 2 to 5 s each on 4 vCPUs, summing to 37 s.", "Our DFT code, HSE06 single point of the perfect supercell for the step to the valence-band top (60 atoms, 1 k-point): 50 s on 16 vCPUs (Intel Xeon).", "Our DFT code, HSE06 single point with band edges for the step to the valence-band top (12 atoms, 84 k-points): 51 s on 16 vCPUs (Intel Xeon).", "Its runs, timed or not, include those on the perfect crystal, and the semilocal search for the defect's structures."]}}